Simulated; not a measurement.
{"formula": "Ba2SnO4", "space_group": "I4/mmm", "property": "large polarons", "method": {"name": "r²SCAN, by Fröhlich's model and Feynman's solution of it, from the band masses, the Born charges and the vibrations at Γ", "program": "dft", "known_error": "In our tests on six simple semiconductors and halides, the electrons' coupling lay within 20% of the value that follows from measurements in five (listed by Devreese, arXiv:cond-mat/0004497) and was half of it in CuCl (whose measured phonon we took from memory), and holes, edges of d or f bands and compounds of Pb, Bi or Po weren't tested."}, "notes": ["Spin–orbit coupling is left out. Where the edge is made of the p, d or f levels of Sn, it can change a mass severalfold, and the other values change with the mass.", "Masses are in electron masses, at the polar phonons' energy from each band edge, and α is the Fröhlich coupling. The model leaves out short-range forces, which can trap a carrier whatever its α.", "Here k is in the reciprocal vectors of the cell that is given.", "The remaining notes are on the crystal's structure and ground state.", "The gap in r²SCAN is typically 20 to 30% too narrow, by our tests."], "values": {"electron_frohlich_coupling": 1.99, "electron_polaron_binding_meV": 109, "electron_polaron_mass_m_e": 0.58, "hole_frohlich_coupling": null, "hole_polaron_binding_meV": null, "hole_polaron_mass_m_e": null, "mean_longitudinal_polar_phonon_meV": 53}, "structure": {"cell": {"a": 4.159, "c": 13.311}, "sites": [["Ba", "4e", 0, 0, 0.3538], ["Sn", "2a", 0, 0, 0], ["O", "4c", 0, 0.5, 0], ["O", "4e", 0, 0, 0.1552]], "relaxed_in": "r²SCAN", "starting_structure": "a measured one from the Crystallography Open Database"}, "ground_state": {"method": "r²SCAN", "program": "dft", "energy_above_hull_meV_per_atom": 0, "magnetic_order": "none"}, "notes_on_the_results": {"notes": ["ε∞ is 3.99 and ε₀ is 17.4, and 1/ε∞ − 1/ε₀, as a mean over directions, is 0.192. The longitudinal polar modes that screen most lie between 23 and 82 meV. One mean stands for them only roughly.", "Electrons, at Γ: the conductivity mass is 0.40, and α uses ⟨√m⟩² = 0.40. Summed over the polar modes, α is 1.99, and with a mean phonon of 53 meV the length √(ħ/2mω) is 13.4 Å. The polaron is bound by 109 meV, and its mass is 0.58.", "Holes, at a point near k = (0.32, 0, 0): the conductivity mass is 2.0, and α uses ⟨√m⟩² = 2.0. Summed over the polar modes, α is 4.48, and with a mean phonon of 53 meV the length √(ħ/2mω) is 6.0 Å. The polaron is bound by 254 meV, and its mass is 6.2. So heavy a carrier, with so short a length, may really be a small polaron, which this model doesn't describe. None of these numbers for the holes counts as a value, since in r²SCAN another valley, or a flat stretch of the band, lies within 0.05 eV of their edge, and the model leaves that out."]}, "run_times": {"this_property": ["r²SCAN DFPT Γ-point phonons, permittivity and Born charges with their ground state (7 atoms, 72 k-points, 72-point k-mesh for the field's response in a reduced basis): 4.4 min on 4 vCPUs (Intel Xeon).", "r²SCAN single point with band energies, 5 runs (7 atoms, 72 k-points): from 2 s (bands at 7 k-points) to 6 s (bands at 99 k-points) on 4 vCPUs (Intel Xeon), summing to 18 s.", "Together these used 19 vCPU-minutes."]}}